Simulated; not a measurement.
{"material": "amorphous Sn₇₉Ge₁₆Ga₅ oxide", "nominal_atomic_percent": {"Ga": 1.68, "Ge": 5.38, "O": 66.39, "Sn": 26.55}, "how_its_cells_were_made": "The learned potential PET-MAD-S 1.6 cooled 6 melts of about 99 atoms (starting temperature 3200 to 3600 K) at 70 to 80 K/ps, with its pressure corrected to DFT's, to 45% of their starting temperature, and then to 300 K in a few ps. VASP, in r²SCAN+rVV10 without spin, then relaxed each glass's atoms and volume at 0 K. Springs kept the hot anions from pairing. So fast a quench leaves more disorder than a real glass has, and the composition may really crystallise or unmix.", "cell": "Number 6 of 6. One cell's values scatter about the glass's.", "atoms_in_the_cell": {"Ga": 2, "Ge": 5, "O": 67, "Sn": 27}, "structure": {"method": "A learned potential's quench, last relaxed in r²SCAN+rVV10 by our DFT code.", "cubic_cell_side_angstrom": 10.968, "positions_angstrom": {"Ga": [[7.96, 1.01, 0.02], [9.51, 5.63, 8.76]], "Ge": [[10.66, 3.65, 6.54], [10.32, 0.83, 2.17], [10.54, 8.39, 9.86], [6.86, 6.98, 7.46], [1.41, 9.83, 3.18]], "O": [[8.43, 6.68, 2.18], [0.88, 7.94, 6.63], [6.92, 8.67, 6.94], [8.88, 9.03, 3.35], [8.33, 6.05, 7.49], [8.42, 5.53, 10.24], [7.1, 5.18, 3.94], [6.23, 6.57, 5.76], [6.41, 8.43, 3.7], [8.74, 2.42, 10.26], [5.21, 0.99, 6.17], [5.62, 5.98, 8.39], [9.36, 7.03, 5.22], [10.74, 0.55, 10.16], [7.35, 0.29, 4.42], [5.07, 8.96, 9.8], [4.18, 2.11, 2.6], [6.19, 1.31, 0.66], [8.66, 0.51, 1.67], [4.9, 7.99, 1.51], [4.85, 3.66, 10.68], [0.45, 8.19, 3.53], [0.08, 10.17, 1.99], [7.24, 4.01, 0.82], [3.3, 10.39, 10.93], [7.19, 10.83, 9.72], [10.79, 4.19, 10.82], [10.84, 6.28, 1.29], [1.08, 10.13, 5.02], [6.91, 3.46, 8.42], [4.98, 4.72, 2.51], [1.33, 4.17, 6.71], [2.51, 4.84, 9.44], [5.64, 6.12, 0.05], [4.8, 3.37, 5.0], [5.23, 10.66, 3.15], [2.75, 9.04, 2.49], [3.54, 5.44, 5.94], [10.95, 6.67, 9.46], [3.15, 7.54, 8.14], [7.8, 0.62, 7.46], [9.91, 9.21, 8.5], [6.78, 2.52, 3.19], [6.76, 9.7, 0.94], [4.02, 3.56, 7.74], [1.54, 2.06, 8.91], [1.13, 9.07, 10.34], [9.38, 9.99, 6.15], [10.1, 3.91, 8.22], [9.43, 3.69, 2.55], [7.48, 7.92, 9.32], [1.77, 3.09, 4.08], [9.46, 8.58, 0.24], [9.82, 4.34, 5.23], [2.46, 4.62, 1.38], [2.55, 1.46, 6.13], [10.15, 1.12, 3.95], [2.57, 10.08, 8.4], [2.66, 1.9, 0.21], [0.33, 2.06, 1.46], [4.76, 1.29, 9.07], [7.75, 2.57, 5.75], [10.58, 1.83, 6.38], [1.9, 0.64, 3.16], [3.89, 9.13, 5.4], [2.73, 6.98, 0.15], [3.98, 6.73, 3.58]], "Sn": [[6.55, 4.64, 9.95], [1.05, 1.27, 4.91], [8.01, 9.69, 8.23], [3.09, 8.57, 9.91], [4.04, 6.15, 1.54], [2.24, 2.55, 2.14], [1.69, 0.25, 9.97], [5.47, 1.41, 4.27], [5.1, 5.33, 4.55], [9.11, 4.96, 1.12], [10.61, 2.52, 9.75], [7.26, 10.12, 2.83], [1.26, 5.56, 10.95], [2.96, 3.38, 5.86], [2.5, 9.01, 6.69], [8.79, 0.83, 5.69], [6.18, 1.89, 7.59], [5.26, 10.89, 10.52], [4.42, 8.75, 3.49], [3.36, 2.88, 9.55], [8.3, 3.61, 4.14], [5.65, 3.06, 1.58], [10.04, 8.02, 2.04], [10.51, 8.6, 5.35], [6.41, 7.95, 0.05], [3.67, 5.62, 7.92], [7.74, 7.08, 4.2]]}}, "density": {"method": "The volume that VASP's r²SCAN+rVV10 gave after the learned potential's quench.", "known_error": "It was 4% from the measured density (root mean square) in 45 oxide glasses and dense films.", "g_per_cm3": 6.01}, "thermal_conductivity": {"method": "Calculated by the harmonic theory of Allen and Feldman, in r²SCAN+rVV10 without spin, by our plane-wave PAW DFT code. That relaxed the cell's atoms again at its volume, to 0.003 eV/Å, and found its force constants by perturbation theory, at 500 eV and Γ. They were interpolated to 4×4×4 wavevectors, with the long-ranged forces of the Born charges. A mode's diffusivity sums its couplings to the others by the heat flux, and we gave that sum's delta function a Gaussian's standard deviation of 1.1 meV, which is four spacings of the lower half of the modes. The modes have Bose–Einstein statistics, and the structure is frozen at every temperature. Anharmonicity, the long free paths of sound waves, any electrons' heat and a film's interfaces are left out.", "known_error": "It usually reads low, and it failed its check on films. For about 55 bulk oxide glasses at room temperature, it gave a median 0.8 of the measured value, and 0.65 to 1.1 for eight in ten. About a quarter of those were measured as diffusivities, which we multiplied by our own heat capacities. For 19 oxide and nitride films the median was 0.8 too, but that range was 0.5 to 1.6, and it predicted the changes between one laboratory's films no better than assuming none. In–Zn and In–Ga–Zn oxides read 0.45 to 0.75, and no oxide of Hf or Zr could be checked. Other temperatures are nearly unchecked, and the cold values can be much lower still, as Si₃N₄'s was at 100 K.", "at_300_k_w_per_m_k": 0.712, "along_x_y_and_z_at_300_k_w_per_m_k": [0.706, 0.754, 0.676], "by_temperature_w_per_m_k": {"100 K": 0.399, "150 K": 0.525, "200 K": 0.61, "250 K": 0.67, "300 K": 0.712, "400 K": 0.765, "500 K": 0.794, "600 K": 0.812}}, "dielectric_response": {"method": "Perturbation theory in r²SCAN+rVV10 by our DFT code, on a shifted 2×2×2 mesh, with the ions' part from the harmonic modes at Γ. One soft mode can dominate that part in a cell.", "known_error": "These weren't themselves checked against measurements. In 356 oxide cells both constants were a median 2% above those of a method in VASP, whose static constant erred by about 25% against measured oxides. That one was 1.6 to 1.8 times too high for five of nine films with much La or Zr, and only 0.4 to 0.6 of the four highest measured constants, those of Nb₂O₅, SrTa₂O₆, LaLuO₃ and a bismuth borate.", "electronic_dielectric_constant": 4.04, "static_dielectric_constant": 14.3, "mean_born_charges_e": {"Ga": 3.02, "Ge": 3.53, "O": -1.99, "Sn": 4.06}}, "run_times": ["r²SCAN+rVV10 relaxation, perturbation theory with a field and Allen–Feldman sums in our DFT code (101 atoms): 629 s on 16 vCPUs (AMD EPYC)."]}